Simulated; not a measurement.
{"formula": "RhSbTe", "space_group": "P2_1/c", "property": "optical response and colour of a metal", "method": {"name": "r²SCAN", "program": "dft", "known_error": "In our tests on 21 metals, its reflectance near 633 nm missed the measured one by 4 percentage points in the median, but by 19 to 28 in copper, TiN and AuAl₂, and in an earlier test by 38 in VN."}, "notes": ["The spectrum is that of independent particles, without local fields or spin–orbit coupling. The free electrons' damping isn't calculated, but taken as 0.1 eV. The transitions between bands are smeared by 0.1 eV, and their lifetimes, which would smooth peaks and dips, are left out.", "A reflectance is a flat surface's at normal incidence, and the colour is that of its mirror reflection in daylight. They and ε are means over polarisations. The film is free-standing and has that mean ε, and the sunlight is AM1.5G. The sphere is far smaller than the wavelength, and a value for a range is a mean over photon energy."], "caution": "Some of these results are doubtful; see the notes after them.", "values": {"unscreened_plasma_energy_of_free_electrons_eV": null, "polarisation_of_plasmon_and_onset": "none, as they are those of the mean ε", "lowest_plasmon_eV": null, "interband_onset_eV": null, "reflectance_percent": {"450 nm": 53, "550 nm": 51, "633 nm": 52, "650 nm": 52}, "permittivity_at_633_nm": {"ε1": 22, "ε2": 24}, "interband_ε2": {"0.5 eV": 2.5, "0.75 eV": 3.7, "1 eV": 4.1, "1.25 eV": 9.1, "1.5 eV": 17, "2 eV": 24, "3 eV": 22, "5 eV": 8.3}, "colour_CIELAB": {"L*": 77, "a*": 0, "b*": -2, "C*": 2}, "sunlight_absorbed_by_an_opaque_piece_percent": 50, "daylight_through_a_10_nm_film_percent": 17, "width_of_hyperbolic_range_eV": 0.0, "absorption_of_a_small_sphere_in_water_um2_per_um3": {"400 to 700 nm": 7.9, "700 to 1350 nm": 1.6}, "mean_interband_ε2_from_800_to_2500_nm": 7.1}, "structure": {"cell": {"a": 6.696, "b": 6.451, "c": 6.672, "beta": 105.35}, "sites": [["Rh", "4e", 0.2468, 0.0043, 0.2507], ["Sb", "4e", 0.1358, 0.1333, 0.8625], ["Te", "4e", 0.3538, 0.6316, 0.1462]], "relaxed_in": "r²SCAN", "starting_structure": "a calculated one from the Alexandria database"}, "ground_state": {"method": "r²SCAN", "program": "dft", "energy_above_hull_meV_per_atom": 0, "magnetic_order": "none"}, "notes_on_the_results": {"notes": ["In this method it is a semimetal, whose few free carriers depend on how the Fermi level is smeared. Their plasma energy comes out about 1.3 eV (1.4 at 39° from a, 1.2 at 23° from c and 1.2 along b), which is too rough to count as a value, and the plasmon gets none either.", "Up to 8 eV, the mean ε₂ of the transitions between bands has a local peak of 27 at 2.5 eV. It is already over 1 at 0.3 eV, the lowest energy that is looked at, so no onset is given.", "At 633 nm, depending on the polarisation, the reflectance runs from 51 to 54%, a contrast of 4 points by the unrounded values.", "The absorption of a small sphere of it in water has no strong, clear peak between 0.5 and 5 eV, but rises to 64 μm² per μm³ by 5 eV. The sphere's plasmon needs ε₁ near −3.5 and a small ε₂.", "From 3.03 eV to 3.77 eV, ε₁ is negative for one polarisation and positive for another, and that is the widest of several such stretches. But to count as hyperbolic it has to be larger in size than ε₂ in both, and no such range is 0.05 eV wide. Within that stretch it comes nearest at 3.43 eV, where ε is −2.1 + 17i at 43° from c and 2.6 + 20i along b."]}, "run_times": {"this_property": ["r²SCAN single point with independent-particle optics (12 atoms, 240 k-points, 120-point k-mesh for the optics, 196 bands, k·p interpolation between the k-points): 67 s on 16 vCPUs (Intel Xeon)."]}}